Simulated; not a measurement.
{"series": "Permittivity and gap: rock-salt MgO with 1 Be for Mg in 16 formula units, as a (111) film clamped to the lattice of an electrode", "what_changes": "the electrode", "about": "These values are gathered from the members' own records, and the series may have further members that aren't given here. A pair of members is compared in the methods that have both. The methods disagree on it if two put it in opposite orders, each by more than any stated margin, and it's otherwise too close to tell if one is within that margin. Signs are counted likewise. A percentage is null where the mean size is within the margin. Agreement between methods doesn't show that they're right.", "quantities": [{"quantity": "1000 over the static permittivity normal to the film", "methods_and_checks": ["DFT in VASP at 0 K, in small ordered cells, from structures that the learned potential PET-MAD proposed. Each functional has its own relaxations. Of the checks against measurements that bear on such cells, r²SCAN+rVV10 passed 2 and missed 2, as the members' records say. It missed the check of changes with doping and alloying. A doped cell is one arrangement in one shape of cell, either of which can decide the sign of a change. Measured films of about Mg₁₃Be₃O₁₆ have a permittivity of 18 (Lee and others), nearly twice MgO's, which this method misses: r²SCAN+rVV10 gives about 9.6, against MgO's 9.5."], "members": [{"member": "NbN", "note": "By formal charges, its ions' shifts give a polarisation in µC/cm² of 14.3 in r²SCAN+rVV10, 13.9 in PBEsol and 13.9 in the LDA.", "r²SCAN+rVV10": 81.0, "PBEsol": 80.0, "LDA": 83.3}, {"member": "TiN", "note": "By formal charges, its ions' shifts give a polarisation in µC/cm² of 12.2 in r²SCAN+rVV10, 11.2 in PBEsol and 11.1 in the LDA.", "r²SCAN+rVV10": 99.8, "PBEsol": 96.5, "LDA": 100.9}, {"member": "VN", "note": "By formal charges, its ions' shifts give a polarisation in µC/cm² of 10.5 in r²SCAN+rVV10, 9.6 in PBEsol and 9.3 in the LDA.", "r²SCAN+rVV10": 101.1, "PBEsol": 95.1, "LDA": 97.8}], "agreement": {"margin": 0.8, "all methods": {"on_each_member's_sign": {"agree": 3, "disagree": 0}, "on_each_pair's_order": {"agree": 2, "disagree": 1}}, "PBEsol against r²SCAN+rVV10": {"on_each_member's_sign": {"agree": 3, "disagree": 0}, "on_each_pair's_order": {"agree": 2, "disagree": 1}, "mean_difference": -3.43, "mean_absolute_difference_as_percent_of_the_mean_size": 3.7, "mean_absolute_difference_in_changes_between_members_as_percent_of_their_mean_size": 24.9}, "LDA against r²SCAN+rVV10": {"on_each_member's_sign": {"agree": 3, "disagree": 0}, "on_each_pair's_order": {"agree": 2, "disagree": 1}, "mean_difference": 0.0333, "mean_absolute_difference_as_percent_of_the_mean_size": 2.4, "mean_absolute_difference_in_changes_between_members_as_percent_of_their_mean_size": 27.9}}}, {"quantity": "1000 over the mean static permittivity", "methods_and_checks": ["DFT in VASP at 0 K, in small ordered cells, from structures that the learned potential PET-MAD proposed. Each functional has its own relaxations. Of the checks against measurements that bear on such cells, r²SCAN+rVV10 passed 2 and missed 2, as the members' records say. It missed the check of changes with doping and alloying. A doped cell is one arrangement in one shape of cell, either of which can decide the sign of a change. Measured films of about Mg₁₃Be₃O₁₆ have a permittivity of 18 (Lee and others), nearly twice MgO's, which this method misses: r²SCAN+rVV10 gives about 9.6, against MgO's 9.5."], "members": [{"member": "NbN", "note": "By formal charges, its ions' shifts give a polarisation in µC/cm² of 14.3 in r²SCAN+rVV10, 13.9 in PBEsol and 13.9 in the LDA.", "r²SCAN+rVV10": 78.3, "PBEsol": 78.2, "LDA": 81.4}, {"member": "TiN", "note": "By formal charges, its ions' shifts give a polarisation in µC/cm² of 12.2 in r²SCAN+rVV10, 11.2 in PBEsol and 11.1 in the LDA.", "r²SCAN+rVV10": 98.5, "PBEsol": 95.1, "LDA": 99.3}, {"member": "VN", "note": "By formal charges, its ions' shifts give a polarisation in µC/cm² of 10.5 in r²SCAN+rVV10, 9.6 in PBEsol and 9.3 in the LDA.", "r²SCAN+rVV10": 107.3, "PBEsol": 102.8, "LDA": 105.8}], "agreement": {"margin": 0.8, "all methods": {"on_each_member's_sign": {"agree": 3, "disagree": 0}, "on_each_pair's_order": {"agree": 3, "disagree": 0}}, "PBEsol against r²SCAN+rVV10": {"on_each_member's_sign": {"agree": 3, "disagree": 0}, "on_each_pair's_order": {"agree": 3, "disagree": 0}, "mean_difference": -2.67, "mean_absolute_difference_as_percent_of_the_mean_size": 2.8, "mean_absolute_difference_in_changes_between_members_as_percent_of_their_mean_size": 15.2}, "LDA against r²SCAN+rVV10": {"on_each_member's_sign": {"agree": 3, "disagree": 0}, "on_each_pair's_order": {"agree": 3, "disagree": 0}, "mean_difference": 0.8, "mean_absolute_difference_as_percent_of_the_mean_size": 1.9, "mean_absolute_difference_in_changes_between_members_as_percent_of_their_mean_size": 15.9}}}, {"quantity": "the permittivity between fields of ±1 MV/cm normal to the film", "methods_and_checks": ["DFT in VASP at 0 K, in small ordered cells, from structures that the learned potential PET-MAD proposed. Each functional has its own relaxations. For such cells it has no check against measurements. A doped cell is one arrangement in one shape of cell, either of which can decide the sign of a change."], "members": [{"member": "NbN", "r²SCAN+rVV10": 12.3, "PBEsol": 12.5, "LDA": 12.0}, {"member": "TiN", "r²SCAN+rVV10": 10.0, "PBEsol": 10.4, "LDA": 9.92}, {"member": "VN", "r²SCAN+rVV10": 9.91, "PBEsol": 10.5, "LDA": 10.2}], "agreement": {"margin": 0.4, "all methods": {"on_each_member's_sign": {"agree": 3, "disagree": 0}, "on_each_pair's_order": {"agree": 2, "disagree": 0, "too_close_to_tell": 1}}, "PBEsol against r²SCAN+rVV10": {"on_each_member's_sign": {"agree": 3, "disagree": 0}, "on_each_pair's_order": {"agree": 2, "disagree": 0, "too_close_to_tell": 1}, "mean_difference": 0.397, "mean_absolute_difference_as_percent_of_the_mean_size": 3.7, "mean_absolute_difference_in_changes_between_members_as_percent_of_their_mean_size": 16.3}, "LDA against r²SCAN+rVV10": {"on_each_member's_sign": {"agree": 3, "disagree": 0}, "on_each_pair's_order": {"agree": 2, "disagree": 0, "too_close_to_tell": 1}, "mean_difference": -0.03, "mean_absolute_difference_as_percent_of_the_mean_size": 2.1, "mean_absolute_difference_in_changes_between_members_as_percent_of_their_mean_size": 24.7}}}, {"quantity": "the gap, in eV", "methods_and_checks": ["DFT in VASP at 0 K, in small ordered cells, from structures that the learned potential PET-MAD proposed. Each functional has its own relaxations, but for the hybrids and any G₀W₀, which are on the r²SCAN+rVV10 structures. Of the checks against measurements that bear on such cells, HSE06 passed 1 and missed none, as the members' records say. A doped cell is one arrangement in one shape of cell, either of which can decide the sign of a change."], "members": [{"member": "NbN", "r²SCAN+rVV10": 4.44, "PBEsol": 3.66, "LDA": 3.86, "HSE06": 5.34, "dielectric-dependent hybrid": 6.62}, {"member": "TiN", "r²SCAN+rVV10": 5.33, "PBEsol": 4.5, "LDA": 4.79, "HSE06": 6.25, "dielectric-dependent hybrid": 7.64}, {"member": "VN", "r²SCAN+rVV10": 5.8, "PBEsol": 4.84, "LDA": 5.21, "HSE06": 6.74, "dielectric-dependent hybrid": 8.18}], "agreement": {"margin": 0.02, "all methods": {"on_each_member's_sign": {"agree": 3, "disagree": 0}, "on_each_pair's_order": {"agree": 3, "disagree": 0}}, "PBEsol against r²SCAN+rVV10": {"on_each_member's_sign": {"agree": 3, "disagree": 0}, "on_each_pair's_order": {"agree": 3, "disagree": 0}, "mean_difference": -0.857, "mean_absolute_difference_as_percent_of_the_mean_size": 16.5, "mean_absolute_difference_in_changes_between_members_as_percent_of_their_mean_size": 13.2}, "LDA against r²SCAN+rVV10": {"on_each_member's_sign": {"agree": 3, "disagree": 0}, "on_each_pair's_order": {"agree": 3, "disagree": 0}, "mean_difference": -0.57, "mean_absolute_difference_as_percent_of_the_mean_size": 11.0, "mean_absolute_difference_in_changes_between_members_as_percent_of_their_mean_size": 3.7}, "HSE06 against r²SCAN+rVV10": {"on_each_member's_sign": {"agree": 3, "disagree": 0}, "on_each_pair's_order": {"agree": 3, "disagree": 0}, "mean_difference": 0.92, "mean_absolute_difference_as_percent_of_the_mean_size": 17.7, "mean_absolute_difference_in_changes_between_members_as_percent_of_their_mean_size": 2.9}, "dielectric-dependent hybrid against r²SCAN+rVV10": {"on_each_member's_sign": {"agree": 3, "disagree": 0}, "on_each_pair's_order": {"agree": 3, "disagree": 0}, "mean_difference": 2.29, "mean_absolute_difference_as_percent_of_the_mean_size": 44.1, "mean_absolute_difference_in_changes_between_members_as_percent_of_their_mean_size": 14.7}}}]}